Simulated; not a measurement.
{"formula": "SrYCu2O5", "space_group": "P4/mmm", "property": "orbital make-up of the electronic states", "method": {"name": "r²SCAN, with Löwdin's projections of the states", "program": "our DFT code", "known_error": "In our tests on 61 crystals, our DFT code and VASP agreed within 0.05 eV on a centre and 1 point on a share nine times in ten, but another choice of orbitals often changes a share by 10 to 60% of itself, and typically moves a centre by 0.1 eV, or by 0.3 for an early metal's d and 0.7 for a metal's p."}, "notes": ["Our DFT code projects the states on free atoms' orbitals, made orthogonal by Löwdin's method, and our own script averages over energy, so counts and shares are approximate.", "A shell's centre is the mean energy of the middle 80% of its filled states, over all its element's atoms, and its marks are the means around their 10% and 90% points. Its count includes its share of the bonds, so a formally empty shell has one too.", "What a shell has below the lowest energy that is counted, as in the 2s bands of N, O and F, is left out, so its count can be short.", "Energies are from the valence-band top, and states are counted down to −12 eV. A shell may have gaps between its marks, so its centre is a mean and needn't be a level. Weight in a distant band can pull a mark far out, and the centre too.", "The shares of the highest filled and the lowest empty state are means over any states that are degenerate with them. Those within 0.3 eV can differ, since a flatter band nearby can outweigh that state.", "The rest of the states lies in shells that aren't named, such as most elements' outer s, or in no orbital, as between the atoms. Most metals' empty p shells aren't projected on, so their neighbours' counts and shares take in part of that weight.", "The empty d shell of Sr is projected on for the shares, and not for the counts.", "The d shells of Sr and Y are wide enough to take in part of the neighbours' states, so their weight in the filled states can be too high.", "The remaining notes are on the crystal's structure and ground state.", "r²SCAN can choose the wrong magnetic order, or give one to a crystal that really has none."], "caution": "The crystal's structure or ground state is in some doubt; see the notes after the results.", "values": {"filled_shells": {"Y 4d": {"electrons_per_atom": 1.2, "centre_eV": -3.82, "lower_mark_eV": -6.0, "upper_mark_eV": -1.7}, "Cu 3d": {"electrons_per_atom": 9.1, "centre_eV": -3.32, "lower_mark_eV": -5.5, "upper_mark_eV": -1.2}, "O 2p": {"electrons_per_atom": 5.1, "centre_eV": -3.19, "lower_mark_eV": -5.8, "upper_mark_eV": -1.2}}, "shares_within_0.3_eV_of_the_valence_band_top_percent": {"O 2p": 60, "Cu 3d": 35, "Sr 4d": 1, "Y 4d": 1, "the rest": 4}, "shares_within_0.3_eV_of_the_conduction_band_bottom_percent": {"Cu 3d": 50, "O 2p": 38, "Y 4d": 2, "the rest": 10}, "shares_of_the_highest_filled_state_percent": {"O 2p": 63, "Cu 3d": 33, "Sr 4d": 1, "the rest": 3}, "shares_of_the_lowest_empty_state_percent": {"Cu 3d": 61, "O 2p": 24, "Y 4d": 1, "the rest": 15}}, "structure": {"cell": {"a": 3.814, "c": 7.358}, "sites": [["Sr", "1a", 0, 0, 0], ["Y", "1b", 0, 0, 0.5], ["Cu", "2h", 0.5, 0.5, 0.2673], ["O", "1c", 0.5, 0.5, 0], ["O", "4i", 0, 0.5, 0.3064]], "relaxed_in": "r²SCAN", "starting_structure": "a calculated one from the Alexandria database"}, "ground_state": {"method": "r²SCAN", "program": "our DFT code", "energy_above_hull_meV_per_atom": 43, "magnetic_order": "antiferromagnetic"}, "notes_on_the_results": {"notes": ["The remaining notes are on the crystal's structure and ground state.", "The Cu ions lie on a symmetry axis and, by a rough count from the net moment, may have their d level partly filled, and no run started from a Jahn–Teller distortion that alternates from ion to ion. So r²SCAN could have missed a gap that needs such a distortion, or an order of the orbitals or charges.", "Without a U, the gap in r²SCAN of a compound with moments on an open d shell can be several times too narrow."]}, "run_times": {"this_property": ["Our DFT code, r²SCAN single point with density of states, 2 runs (18 atoms, 7×7×7 k-mesh, 11×11×11 k-mesh for the density of states, spin-polarised): 28 to 43 s each on 16 vCPUs (AMD EPYC).", "Of these, the runs added for the analysis of the shells (methods run: r²SCAN) used 11 vCPU-minutes.", "Of these, the runs added for the analysis of the band edges (methods run: r²SCAN) used 7.5 vCPU-minutes.", "A calculation may also rest on runs that weren't added for it."]}}